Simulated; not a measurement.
{"formula": "RbYZnBr6", "space_group": "P312", "property": "electric field gradients and quadrupole couplings", "method": {"name": "r²SCAN+rVV10", "program": "dft", "known_error": "In our tests on 74 crystals, 83 quadrupole couplings of various elements lay typically 10% from the measured ones, and within 25% four times in five, though small ones can be far off."}, "notes": ["The gradients are for atoms at rest. Vzz is the tensor's principal value of largest size. A coupling is the size of eQVzz/h, for the isotope's tabulated quadrupole moment Q (Stone, IAEA, INDC(NDS)-0833, 2021).", "The remaining notes are on the crystal's structure and ground state.", "The gap of a halide in r²SCAN+rVV10 is typically 25 to 35% too narrow, by our tests."], "caution": "Some of these results are doubtful; see the notes after them.", "structure": {"cell": {"a": 7.001, "c": 7.406}, "sites": [["Rb", "1a", 0, 0, 0], ["Y", "1d", "1/3", "2/3", 0.5], ["Zn", "1f", "2/3", "1/3", 0.5], ["Br", "6l", 0.379, 0.018, 0.7103]], "relaxed_in": "r²SCAN+rVV10", "starting_structure": "a calculated one from the Alexandria database"}, "values": {"sites": {"Rb": {"Vzz_1e21_V_per_m2": -1.94, "asymmetry": 0.0, "isotope": "87Rb", "quadrupole_coupling_size_MHz": 6.28, "highest_NQR_line_MHz": 3.14}, "Y": {"Vzz_1e21_V_per_m2": 0.93, "asymmetry": 0.0}, "Zn": {"Vzz_1e21_V_per_m2": -0.48, "asymmetry": 0.0, "isotope": "67Zn", "quadrupole_coupling_size_MHz": 1.42, "highest_NQR_line_MHz": 0.425}, "Br": {"Vzz_1e21_V_per_m2": -12.8, "asymmetry": 0.81, "Vzz_axis": "at 88° to its shortest bond (to Zn)", "isotope": "79Br", "quadrupole_coupling_size_MHz": 95.5, "highest_NQR_line_MHz": 52.7}}}, "ground_state": {"method": "r²SCAN+rVV10", "program": "dft", "energy_above_hull_meV_per_atom": 55, "magnetic_order": "none"}, "notes_on_the_results": {"notes": ["By Löwdin's projections, Br's p orbital along the axis of Vzz holds 1.91 electrons, and the two across it 1.82 each on average. These counts move charge from anions to cations, so they compare only between sites with like neighbours, and to about 0.03 electron. In our tests an imbalance of under 0.2 electron followed the gradient poorly.", "Where the asymmetry is near 1, Vzz's sign and axis say little."]}, "run_times": {"this_property": ["r²SCAN+rVV10 single point with electric field gradients (9 atoms, 150 k-points): 27 s on 4 vCPUs (Intel Xeon).", "r²SCAN+rVV10 single point (9 atoms, 150 k-points): 37 s on 4 vCPUs (Intel Xeon).", "Together these used 4.3 vCPU-minutes."]}}